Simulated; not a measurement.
{"formula": "LaTi2Ga4", "space_group": "I4/mmm", "property": "orbital make-up of the electronic states", "method": {"name": "r²SCAN, with Löwdin's projections of the states", "program": "our DFT code", "known_error": "In our tests on 61 crystals, our DFT code and VASP agreed within 0.05 eV on a centre and 1 point on a share nine times in ten, but another choice of orbitals often changes a share by 10 to 60% of itself, and typically moves a centre by 0.1 eV, or by 0.3 for an early metal's d and 0.7 for a metal's p."}, "notes": ["Our DFT code projects the states on free atoms' orbitals, made orthogonal by Löwdin's method, and our own script averages over energy, so counts and shares are approximate.", "A shell's centre is the mean energy of the middle 80% of its filled states, over all its element's atoms, and its marks are the means around their 10% and 90% points. Its count includes its share of the bonds, so a formally empty shell has one too.", "Energies are from the Fermi level, and states are counted down to −12 eV, or −17 for La 5d, Ti 3d, Ga 4s and Ga 4p. A shell may have gaps between its marks, so its centre is a mean and needn't be a level. Weight in a distant band can pull a mark far out, and the centre too.", "Densities of states are of both spins, and are converged to about 5%, except beside narrow peaks and in dips. Those at the Fermi level are averaged over about 0.1 eV, so beside a steep edge they take in its tail.", "The rest of the states lies in shells that aren't named, such as most elements' outer s, or in no orbital, as between the atoms. Most metals' empty p shells aren't projected on, so their neighbours' counts and shares take in part of that weight.", "The d shell of La is wide enough to take in part of the neighbours' states, so its weight in the filled states and at the Fermi level can be too high.", "The f shell of La is empty in the free atom, so its count is mixed in from other states, and its weight in the filled states and at the Fermi level depends much on the projection.", "The remaining notes are on the crystal's structure and ground state.", "r²SCAN can give a metal moments that are too large, or that the real one lacks, and can choose the wrong order."], "structure": {"cell": {"a": 6.842, "c": 5.628}, "sites": [["La", "2a", 0, 0, 0], ["Ti", "4d", 0, 0.5, 0.25], ["Ga", "8h", 0.309, 0.309, 0]], "relaxed_in": "r²SCAN", "starting_structure": "a calculated one from the Alexandria database"}, "values": {"filled_shells": {"La 5d": {"electrons_per_atom": 2.4, "centre_eV": -2.52, "lower_mark_eV": -7.1, "upper_mark_eV": -0.5}, "La 4f": {"electrons_per_atom": 0.2, "centre_eV": -1.76, "lower_mark_eV": -4.8, "upper_mark_eV": -0.3}, "Ti 3d": {"electrons_per_atom": 2.9, "centre_eV": -1.44, "lower_mark_eV": -4.2, "upper_mark_eV": -0.3}, "Ga 4s": {"electrons_per_atom": 1.1, "centre_eV": -6.68, "lower_mark_eV": -9.2, "upper_mark_eV": -3.0}, "Ga 4p": {"electrons_per_atom": 2.2, "centre_eV": -3.05, "lower_mark_eV": -8.2, "upper_mark_eV": -0.9}}, "states_at_the_fermi_level_per_eV_per_atom": 0.57, "mean_states_per_eV_per_atom_in_ranges_from_the_fermi_level": {"−1.5 to 0 eV": 0.64, "−0.3 to 0 eV": 0.38, "0 to 0.3 eV": 0.47, "0 to 1.5 eV": 0.66}, "shares_at_the_fermi_level_percent": {"Ti 3d": 52, "Ga 4p": 23, "La 5d": 14, "Ga 4s": 4, "La 4f": 2, "the rest": 5}, "states_at_the_fermi_level_per_eV_per_atom_of_its_element": {"La 5d": 0.54, "La 4f": 0.084, "Ti 3d": 1.04, "Ga 4s": 0.038, "Ga 4p": 0.23}}, "ground_state": {"method": "r²SCAN", "program": "our DFT code", "energy_above_hull_meV_per_atom": 102, "magnetic_order": "antiferromagnetic"}, "notes_on_the_results": {"notes": ["Within 1.5 eV of the Fermi level the density of states, per eV and atom and averaged over about 0.1 eV, is highest (1.05) at the upper end of that range. Within 1.5 eV of the Fermi level it is lowest (0.33) at −0.20 eV."]}, "run_times": {"this_property": ["Our DFT code, r²SCAN single point with density of states (14 atoms, 175 k-points, 1,200-point k-mesh for the density of states, spin-polarised): 1.8 min on 16 vCPUs (Intel Xeon)."]}}